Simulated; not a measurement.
{"formula": "LaY11", "space_group": "P6/mmm", "property": "Bader charges", "method": {"name": "r²SCAN, with Bader's analysis of the density", "program": "our DFT code", "known_error": "In our tests on over 100 crystals, our DFT code's and VASP's mean charges of an element differed by 0.01 e in the median, and by about 0.3 e at most, in perchlorates, where our DFT code's match a calculation with all the electrons."}, "notes": ["Sites are numbered by element in the order of the structure's list, and are given only where an element's atoms differ by 0.05 e or more.", "A range is over the atoms of one site, which the magnetic order or its distortion makes unlike.", "A Bader charge is not an oxidation state: in a salt it's usually smaller, and in an alloy it also counts how the atoms share the space.", "Our own script averages the atoms' charges, and gives any maximum of the density on a bond between two like atoms of a non-metal or metalloid to those atoms.", "Electrons between the atoms, as in an electride, count as an atom's unless the density has a maximum there.", "The remaining notes are on the crystal's structure and ground state.", "r²SCAN can give a metal moments that are too large, or that the real one lacks, and can choose the wrong order."], "caution": "The crystal's structure or ground state is in some doubt; see the notes after the results.", "structure": {"cell": {"a": 11.494, "c": 3.568}, "sites": [["La", "1a", 0, 0, 0], ["Y", "2c", "1/3", "2/3", 0], ["Y", "3f", 0.5, 0, 0], ["Y", "6m", 0.1781, 0.3562, 0.5]], "relaxed_in": "r²SCAN", "starting_structure": "a calculated one from the Alexandria database"}, "values": {"mean_charges_e": {"La": -0.02, "Y": 0.0}, "charges_of_unlike_sites_e": {"Y1": -1.03, "Y2": 0.34, "Y3": {"from": 0.09, "to": 0.22}}, "mean_basin_volumes_Å3": {"La": 41.5, "Y": 33.3}}, "ground_state": {"method": "r²SCAN", "program": "our DFT code", "energy_above_hull_meV_per_atom": 58, "magnetic_order": "antiferromagnetic"}, "notes_on_the_results": {"notes": ["The remaining notes are on the crystal's structure and ground state.", "In its magnetic order, a distortion shifts atoms by up to 0.02 Å, which is averaged out in the structure that is given."]}, "run_times": {"this_property": ["Our DFT code, r²SCAN single point with Bader charges (12 atoms, 210 k-points, spin-polarised): 2.1 min on 16 vCPUs (AMD EPYC)."]}}